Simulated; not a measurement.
{"formula": "HfF4·3H2O", "space_group": "P2_1/c", "property": "orbital make-up of the electronic states", "method": {"name": "r²SCAN+rVV10, with Löwdin's projections of the states", "program": "our DFT code", "known_error": "In our tests on 61 crystals, our DFT code and VASP agreed within 0.05 eV on a centre and 1 point on a share nine times in ten, but another choice of orbitals often changes a share by 10 to 60% of itself, and typically moves a centre by 0.1 eV, or by 0.3 for an early metal's d and 0.7 for a metal's p."}, "notes": ["Our DFT code projects the states on free atoms' orbitals, made orthogonal by Löwdin's method, and our own script averages over energy, so counts and shares are approximate.", "A shell's centre is the mean energy of the middle 80% of its filled states, over all its element's atoms, and its marks are the means around their 10% and 90% points. Its count includes its share of the bonds, so a formally empty shell has one too.", "What a shell has below the lowest energy that is counted, as in the 2s bands of N, O and F, is left out, so its count can be short.", "Energies are from the valence-band top, and states are counted down to −12 eV. A shell may have gaps between its marks, so its centre is a mean and needn't be a level. Weight in a distant band can pull a mark far out, and the centre too.", "The shares of the highest filled and the lowest empty state are means over any states that are degenerate with them. Those within 0.3 eV can differ, since a flatter band nearby can outweigh that state.", "The rest of the states lies in shells that aren't named, such as most elements' outer s, or in no orbital, as between the atoms. Most metals' empty p shells aren't projected on, so their neighbours' counts and shares take in part of that weight.", "These states are calculated without spin–orbit coupling, which would split Hf 5d.", "The remaining notes are on the crystal's structure and ground state.", "The gap in r²SCAN+rVV10 is typically 20 to 30% too narrow, by our tests."], "structure": {"cell": {"a": 6.721, "b": 10.139, "c": 7.65, "beta": 103.99}, "sites": [["Hf", "4e", 0.2409, 0.0422, 0.4631], ["O", "4e", 0.262, 0.6319, 0.4433], ["O", "4e", 0.2479, 0.6289, 0.7912], ["O", "4e", 0.2905, 0.2463, 0.9893], ["H", "4e", 0.1152, 0.6175, 0.3911], ["H", "4e", 0.2328, 0.1959, 0.0751], ["H", "4e", 0.2683, 0.627, 0.6676], ["H", "4e", 0.2706, 0.7188, 0.8428], ["H", "4e", 0.2825, 0.1907, 0.882], ["H", "4e", 0.326, 0.5659, 0.3826], ["F", "4e", 0.0645, 0.607, 0.048], ["F", "4e", 0.1339, 0.1059, 0.2037], ["F", "4e", 0.2721, 0.0875, 0.7271], ["F", "4e", 0.482, 0.5794, 0.1123]], "relaxed_in": "r²SCAN+rVV10", "starting_structure": "a calculated one from the Materials Project"}, "values": {"filled_shells": {"Hf 5d": {"electrons_per_atom": 1.4, "centre_eV": -3.51, "lower_mark_eV": -4.9, "upper_mark_eV": -1.8}, "O 2p": {"electrons_per_atom": 5.0, "centre_eV": -2.69, "lower_mark_eV": -6.4, "upper_mark_eV": -0.1}, "H 1s": {"electrons_per_atom": 0.3, "centre_eV": -5.73, "lower_mark_eV": -6.5, "upper_mark_eV": -3.1}, "F 2p": {"electrons_per_atom": 5.6, "centre_eV": -2.26, "lower_mark_eV": -4.1, "upper_mark_eV": -1.0}}, "shares_within_0.3_eV_of_the_valence_band_top_percent": {"O 2p": 86, "F 2p": 12, "Hf 5d": 1, "the rest": 1}, "shares_within_0.3_eV_of_the_conduction_band_bottom_percent": {"Hf 5d": 84, "F 2p": 7, "O 2p": 3, "H 1s": 2, "the rest": 5}, "shares_of_the_highest_filled_state_percent": {"O 2p": 91, "F 2p": 8, "the rest": 1}, "shares_of_the_lowest_empty_state_percent": {"Hf 5d": 76, "H 1s": 6, "F 2p": 4, "O 2p": 2, "the rest": 11}}, "ground_state": {"method": "r²SCAN+rVV10", "program": "our DFT code", "energy_above_hull_meV_per_atom": 0, "magnetic_order": "none"}, "run_times": {"this_property": ["Our DFT code, r²SCAN+rVV10 single point with density of states (56 atoms, 48 k-points, 432-point k-mesh for the density of states): 2.0 min on 16 vCPUs (AMD EPYC)."]}}